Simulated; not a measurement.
{"formula": "Lu2Ti2O7", "space_group": "Fd-3m", "property": "dielectric response", "method": {"name": "r²SCAN perturbation theory, at 0 K", "program": "dft", "known_error": "In our tests against measurements, in r²SCAN, electronic permittivities over 5, in transition metals' compounds, were typically 16% too high (12 crystals), and static ones over 40 were from 6 to 130% too high, the largest worst (8, mostly measured at room temperature)."}, "notes": ["The indices and the reflectance, at normal incidence, hold well below the gap and above the vibrations, and the polarisability is by Clausius and Mossotti's relation.", "Tensors have x along a and y in the plane of a and b, and a Born tensor is that of the atom at its site's listed position, with a row for each direction of the field. An element's sites are numbered in the structure's order.", "The listed frequencies are harmonic, at Γ and transverse, with each degenerate set given once, and a negative one is imaginary. Stability away from Γ wasn't calculated.", "The remaining notes are on the crystal's structure and ground state.", "A real form can lie above another if it is made at high pressure or temperature. DFT can also misrank two forms, as r²SCAN puts rutile above anatase, and hcp Co above bcc.", "In a wide-gap oxide of Ti, V, Nb, Ta, Mo or W, the gap in r²SCAN is typically 0 to 15% below the measured edge of absorption, by our tests."], "caution": "Some of these results are doubtful; see the notes after them.", "structure": {"origin_choice": 2, "cell": {"a": 9.999}, "sites": [["Lu", "16c", 0, 0, 0], ["Ti", "16d", 0.5, 0.5, 0.5], ["O", "8a", 0.125, 0.125, 0.125], ["O", "48f", 0.4179, 0.125, 0.125]], "relaxed_in": "r²SCAN", "starting_structure": "a calculated one from the Materials Project"}, "values": {"static_permittivity": 285, "electronic_permittivity": 5.48, "ionic_permittivity": 279, "refractive_index": 2.34, "principal_refractive_indices": [2.341, 2.341, 2.341], "birefringence": 0.0, "reflectance_below_the_gap": 0.161, "electronic_polarisability_Å3_per_formula_unit": 17.9, "static_permittivity_tensor": [[285, 0, 0], [0, 285, 0], [0, 0, 285]], "electronic_permittivity_tensor": [[5.48, 0, 0], [0, 5.48, 0], [0, 0, 5.48]], "born_charges_e": [{"site": "Lu", "mean": 3.93, "tensor": [[3.93, -0.03, -0.03], [-0.03, 3.93, -0.03], [-0.03, -0.03, 3.93]]}, {"site": "Ti", "mean": 6.51, "tensor": [[6.51, -0.16, -0.16], [-0.16, 6.51, -0.16], [-0.16, -0.16, 6.51]]}, {"site": "O1", "mean": -2.63}, {"site": "O2", "mean": -3.04, "tensor": [[-2.47, 0, 0], [0, -3.33, -1.45], [0, -1.45, -3.33]]}], "infrared_active_frequencies_cm-1": [57, 79, 149, 219, 375, 434, 547], "permittivity_that_each_adds": [155, 93.2, 21.6, 4.1, 5.12, 0.02, 0.18], "other_optical_frequencies_cm-1": [-18, 51, 65, 172, 226, 257, 299, 305, 330, 363, 409, 451, 484, 513, 565, 575, 608, 802], "highest_polar_longitudinal_frequency_cm-1": 729}, "ground_state": {"method": "r²SCAN", "program": "dft", "energy_above_hull_meV_per_atom": 19, "magnetic_order": "none"}, "notes_on_the_results": {"notes": ["Of the 279 that the ions add to the mean permittivity, 155 comes from the vibration at 57 cm⁻¹ (kinetic energy 85% Ti and 14% Lu) and 93.2 from that at 79 cm⁻¹ (66% Lu and 34% O).", "The lowest optical vibration's kinetic energy is 94% Lu, and the highest one's 100% O.", "The lowest frequency is too near zero to tell whether the crystal would distort, since for such a vibration a real one under 20 cm⁻¹ can't be told from an imaginary one.", "The structure's symmetry forbids piezoelectricity.", "The remaining notes are on the crystal's structure and ground state.", "The crystal lies 19 meV per atom above another structure of this formula, one built by analogy with a form of Tb₂Ti₂O₇, in space group P2_1."]}, "run_times": {"this_property": ["r²SCAN DFPT Γ-point phonons, permittivity and Born charges with their ground state (22 atoms, 4×4×4 k-mesh, 6×6×6 k-mesh for the field's response in a reduced basis): 12 min on 16 vCPUs (AMD EPYC)."]}}